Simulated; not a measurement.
{"material": "In₀.₀₆₂₅Ga₀.₉₃₇₅As/Hg₀.₄₃₇₅Zn₀.₅₆₂₅S₀.₈₇₅Se₀.₀₆₂₅Te₀.₀₆₂₅ on Ge(110)", "family": "junctions between semiconductors of different families", "design": {"substrate": "Ge", "face": "110", "first": "In0.0625Ga0.9375As", "second": "Hg0.4375Zn0.5625S0.875Se0.0625Te0.0625"}, "junction": "In₀.₀₆₂₅Ga₀.₉₃₇₅As/Hg₀.₄₃₇₅Zn₀.₅₆₂₅S₀.₈₇₅Se₀.₀₆₂₅Te₀.₀₆₂₅ on Ge(110)", "substrate": "Ge", "face": "110", "method": "VASP. Each layer is strained to the substrate's lattice and relaxed in r²SCAN+rVV10. Its band edges are HSE06's, plus the shift that spin–orbit coupling gives the valence edge in r²SCAN. A superlattice of the two, relaxed in r²SCAN, lines them up. An alloy's conduction edge is the centre of its lowest unfolded valley. Its valence edge comes from the centre of its cell's three top levels, split again by the standard three-band formula, with its parents' calculated splitting under this strain and the cell's own strength of spin–orbit coupling.", "check_against_measurements": {"summary": "Against 14 measured junctions between families, the barrier for holes missed by 0.38 eV on average and by up to 0.75. Ten have germanium or its tin alloy as one side, six of them from one laboratory, and all ten steps came out too large in size. Only two join a III–V to a II–VI, and both came out about 0.2 eV too small. The other two, with silicon and copper chloride, came out 0.6 eV too small, and silicon-rich layers were left out of these rules after that was seen. Ten were measured on (001), where the offset depends on the interface's make-up, and all were calculated on (110). Barriers for electrons missed by 0.34 on average, their changes were no better than predicting none, and the gaps weren't scored.", "properties": {"barrier for holes": {"bar": "missed, with values 0.38 eV off on average against a bar of 0.34, though its error in a change is 0.17 where predicting no change has 0.49", "least_change_taken_as_resolved": "0.65 eV"}}, "failed": {"barrier for electrons": "an error in a change of 0.34 eV, against a bar of 0.17 and 0.33 for predicting no change"}}, "limits": "The atoms are at rest and the interfaces abrupt. Each layer is taken as coherent and uniform, whether or not it could be grown so. This method's gaps are mostly too small, by up to about 0.3 eV in cubic III–V compounds, 0.5 in cubic II–VI ones and 0.9 in ZnO, so it can close a narrow gap that is really open. Real interfaces between families mix and dope each other, which is left out. Against the centre of the top levels in cells of 256 atoms, in r²SCAN without spin–orbit coupling, an alloy's valence edge was mostly within 0.04 eV, but up to 0.12 too low in alloys of very unlike anions, whose highest, partly localised level lay up to 0.18 above it. The small cell also mixes the valleys, so the conduction edge can lie 0.3 eV above the cell's lowest level, and is then uncertain by about 0.1.", "definition": "A barrier is the step in energy that a carrier meets in passing from the first layer into the second, as the mean of the superlattice's two interfaces. For electrons it is the second layer's conduction edge less the first's, and for holes the first layer's valence edge less the second's.", "barriers_eV": {"HSE06": {"electrons": -0.653, "holes": 0.852}, "HSE06 with spin–orbit coupling": {"electrons": -0.653, "holes": 0.888}}, "alignment_as_calculated": "of type II, with electrons in the second layer and holes in the first, whose edges lie 0.55 eV apart (within the method's error of touching)", "first_layer": {"material": "In0.0625Ga0.9375As", "cell": "one special quasirandom structure of 32 atoms", "unstrained_a_by_Vegards_law_A": 5.678, "mean_strain_in_plane_percent": -0.49, "strain_along_growth_axis_percent": 0.3, "mean_tensile_stress_in_plane_GPa": -0.8, "mean_bond_lengths_A": {"Ga–As": 2.445, "In–As": 2.575}, "band_gap_eV": {"HSE06": 1.308, "HSE06 with spin–orbit coupling": 1.204}, "HSE06_valleys_above_conduction_edge_eV": {"Γ": [0.0], "L": [0.44, 0.44, 0.36, 0.36], "Δ": [0.69, 0.69, 0.64], "X": [0.72, 0.72, 0.67]}, "splitting_of_top_two_valence_bands_from_its_parents_under_this_strain_eV": 0.038, "small_cells_own_highest_level_above_the_valence_edge_eV": -0.002, "structure_before_relaxing": {"cell_A": [[7.99, 0.0, 0.0], [0.0, 11.3, 0.0], [0.0, 0.0, 8.054]], "symbols": ["In", "As", "Ga", "As", "Ga", "As", "Ga", "As", "Ga", "As", "Ga", "As", "Ga", "As", "Ga", "As", "Ga", "As", "Ga", "As", "Ga", "As", "Ga", "As", "Ga", "As", "Ga", "As", "Ga", "As", "Ga", "As"], "positions_A": [[0.0, 0.0, 1.007], [0.0, 1.412, 3.02], [1.998, 2.825, 3.02], [1.998, 4.238, 1.007], [0.0, 0.0, 5.034], [0.0, 1.412, 7.047], [1.998, 2.825, 7.047], [1.998, 4.238, 5.034], [0.0, 5.65, 1.007], [0.0, 7.062, 3.02], [1.998, 8.475, 3.02], [1.998, 9.888, 1.007], [0.0, 5.65, 5.034], [0.0, 7.062, 7.047], [1.998, 8.475, 7.047], [1.998, 9.888, 5.034], [3.995, 0.0, 1.007], [3.995, 1.412, 3.02], [5.993, 2.825, 3.02], [5.993, 4.238, 1.007], [3.995, 0.0, 5.034], [3.995, 1.412, 7.047], [5.993, 2.825, 7.047], [5.993, 4.238, 5.034], [3.995, 5.65, 1.007], [3.995, 7.062, 3.02], [5.993, 8.475, 3.02], [5.993, 9.888, 1.007], [3.995, 5.65, 5.034], [3.995, 7.062, 7.047], [5.993, 8.475, 7.047], [5.993, 9.888, 5.034]]}, "structure_after_relaxing": {"cell_A": [[7.99, 0.0, 0.0], [0.0, 11.3, 0.0], [0.0, 0.0, 8.054]], "symbols": ["In", "As", "Ga", "As", "Ga", "As", "Ga", "As", "Ga", "As", "Ga", "As", "Ga", "As", "Ga", "As", "Ga", "As", "Ga", "As", "Ga", "As", "Ga", "As", "Ga", "As", "Ga", "As", "Ga", "As", "Ga", "As"], "positions_A": [[0.0, 0.007, 1.007], [0.0, 1.493, 3.112], [2.015, 2.853, 3.037], [1.998, 4.234, 1.007], [-0.0, 0.008, 5.034], [-0.0, 1.493, 6.956], [2.015, 2.853, 7.03], [2.011, 4.261, 5.034], [-0.0, 5.652, 1.007], [-0.0, 7.057, 3.021], [2.011, 8.453, 3.038], [2.086, 9.8, 1.007], [-0.0, 5.656, 5.034], [-0.0, 7.057, 7.047], [2.011, 8.453, 7.029], [1.997, 9.885, 5.034], [3.995, -0.005, 1.007], [3.995, 1.409, 3.019], [5.975, 2.853, 3.037], [5.992, 4.234, 1.007], [3.995, 0.003, 5.034], [3.995, 1.409, 7.048], [5.975, 2.853, 7.03], [5.979, 4.261, 5.034], [3.995, 5.65, 1.007], [3.995, 7.036, 3.033], [5.979, 8.453, 3.038], [5.905, 9.8, 1.007], [3.995, 5.655, 5.034], [3.995, 7.036, 7.034], [5.979, 8.453, 7.029], [5.994, 9.885, 5.034]]}}, "second_layer": {"material": "Hg0.4375Zn0.5625S0.875Se0.0625Te0.0625", "cell": "one special quasirandom structure of 32 atoms", "unstrained_a_by_Vegards_law_A": 5.666, "mean_strain_in_plane_percent": -0.28, "strain_along_growth_axis_percent": -0.04, "mean_tensile_stress_in_plane_GPa": -0.2, "mean_bond_lengths_A": {"Hg–S": 2.551, "Hg–Se": 2.634, "Hg–Te": 2.718, "Zn–S": 2.35, "Zn–Se": 2.437, "Zn–Te": 2.572}, "band_gap_eV": {"HSE06": 1.506, "HSE06 with spin–orbit coupling": 1.44}, "HSE06_valleys_above_conduction_edge_eV": {"Γ": [0.0], "L": [1.5, 1.55, 1.48, 1.54], "X": [2.34, 2.33, 2.28], "Δ": [2.41, 2.41, 2.31]}, "splitting_of_top_two_valence_bands_from_its_parents_under_this_strain_eV": 0.015, "small_cells_own_highest_level_above_the_valence_edge_eV": 0.059, "structure_before_relaxing": {"cell_A": [[7.99, 0.0, 0.0], [0.0, 11.3, 0.0], [0.0, 0.0, 8.027]], "symbols": ["Zn", "S", "Hg", "S", "Hg", "S", "Zn", "S", "Hg", "S", "Hg", "S", "Hg", "S", "Hg", "S", "Zn", "S", "Zn", "S", "Zn", "S", "Zn", "Se", "Zn", "S", "Zn", "S", "Hg", "Te", "Zn", "S"], "positions_A": [[0.0, 0.0, 1.003], [0.0, 1.412, 3.01], [1.998, 2.825, 3.01], [1.998, 4.238, 1.003], [0.0, 0.0, 5.017], [0.0, 1.412, 7.023], [1.998, 2.825, 7.023], [1.998, 4.238, 5.017], [0.0, 5.65, 1.003], [0.0, 7.062, 3.01], [1.998, 8.475, 3.01], [1.998, 9.888, 1.003], [0.0, 5.65, 5.017], [0.0, 7.062, 7.023], [1.998, 8.475, 7.023], [1.998, 9.888, 5.017], [3.995, 0.0, 1.003], [3.995, 1.412, 3.01], [5.993, 2.825, 3.01], [5.993, 4.238, 1.003], [3.995, 0.0, 5.017], [3.995, 1.412, 7.023], [5.993, 2.825, 7.023], [5.993, 4.238, 5.017], [3.995, 5.65, 1.003], [3.995, 7.062, 3.01], [5.993, 8.475, 3.01], [5.993, 9.888, 1.003], [3.995, 5.65, 5.017], [3.995, 7.062, 7.023], [5.993, 8.475, 7.023], [5.993, 9.888, 5.017]]}, "structure_after_relaxing": {"cell_A": [[7.99, 0.0, 0.0], [0.0, 11.3, 0.0], [0.0, 0.0, 8.01]], "symbols": ["Zn", "S", "Hg", "S", "Hg", "S", "Zn", "S", "Hg", "S", "Hg", "S", "Hg", "S", "Hg", "S", "Zn", "S", "Zn", "S", "Zn", "S", "Zn", "Se", "Zn", "S", "Zn", "S", "Hg", "Te", "Zn", "S"], "positions_A": [[-0.072, 0.028, 1.0], [-0.135, 1.38, 2.856], [2.047, 2.656, 2.997], [2.091, 4.18, 0.923], [-0.118, 0.125, 5.062], [-0.005, 1.501, 7.191], [2.042, 2.73, 7.069], [1.924, 4.033, 5.133], [-0.041, 5.605, 0.987], [-0.103, 7.214, 2.99], [2.085, 8.529, 2.946], [1.988, 10.24, 1.042], [-0.045, 5.695, 5.044], [-0.1, 7.262, 7.034], [1.964, 8.736, 7.018], [2.099, 10.143, 4.932], [4.055, 0.032, 0.971], [4.153, 1.247, 2.988], [5.969, 2.678, 2.89], [5.884, 4.062, 1.024], [4.07, 0.049, 5.029], [4.012, 1.363, 7.021], [5.954, 2.699, 7.123], [6.023, 3.895, 4.992], [4.021, 5.454, 1.119], [4.135, 7.038, 2.843], [5.97, 8.546, 2.946], [6.001, 9.959, 0.996], [3.961, 5.532, 4.882], [4.103, 7.063, 7.125], [6.086, 8.698, 7.013], [5.866, 9.832, 4.97]]}}, "superlattice_before_relaxing": {"cell_A": [[7.99, 0.0, 0.0], [0.0, 11.3, 0.0], [0.0, 0.0, 32.128]], "symbols": ["In", "As", "Ga", "As", "Ga", "As", "Ga", "As", "Ga", "As", "Ga", "As", "Ga", "As", "Ga", "As", "Ga", "As", "Ga", "As", "Ga", "As", "Ga", "As", "Ga", "As", "Ga", "As", "Ga", "As", "Ga", "As", "In", "As", "Ga", "As", "Ga", "As", "Ga", "As", "Ga", "As", "Ga", "As", "Ga", "As", "Ga", "As", "Ga", "As", "Ga", "As", "Ga", "As", "Ga", "As", "Ga", "As", "Ga", "As", "Ga", "As", "Ga", "As", "Zn", "S", "Hg", "S", "Hg", "S", "Zn", "S", "Hg", "S", "Hg", "S", "Hg", "S", "Hg", "S", "Zn", "S", "Zn", "S", "Zn", "S", "Zn", "Se", "Zn", "S", "Zn", "S", "Hg", "Te", "Zn", "S", "Zn", "S", "Hg", "S", "Hg", "S", "Zn", "S", "Hg", "S", "Hg", "S", "Hg", "S", "Hg", "S", "Zn", "S", "Zn", "S", "Zn", "S", "Zn", "Se", "Zn", "S", "Zn", "S", "Hg", "Te", "Zn", "S"], "positions_A": [[0.0, 0.007, 1.007], [0.0, 1.493, 3.112], [2.015, 2.853, 3.037], [1.998, 4.234, 1.007], [0.0, 0.008, 5.034], [0.0, 1.493, 6.956], [2.015, 2.853, 7.03], [2.011, 4.261, 5.034], [0.0, 5.652, 1.007], [0.0, 7.057, 3.021], [2.011, 8.453, 3.038], [2.086, 9.8, 1.007], [0.0, 5.656, 5.034], [0.0, 7.057, 7.047], [2.011, 8.453, 7.029], [1.997, 9.885, 5.034], [3.995, 11.295, 1.007], [3.995, 1.409, 3.019], [5.975, 2.853, 3.037], [5.992, 4.234, 1.007], [3.995, 0.003, 5.034], [3.995, 1.409, 7.048], [5.975, 2.853, 7.03], [5.979, 4.261, 5.034], [3.995, 5.65, 1.007], [3.995, 7.036, 3.033], [5.979, 8.453, 3.038], [5.905, 9.8, 1.007], [3.995, 5.655, 5.034], [3.995, 7.036, 7.034], [5.979, 8.453, 7.029], [5.994, 9.885, 5.034], [0.0, 0.007, 9.061], [0.0, 1.493, 11.166], [2.015, 2.853, 11.091], [1.998, 4.234, 9.061], [0.0, 0.008, 13.088], [0.0, 1.493, 15.01], [2.015, 2.853, 15.084], [2.011, 4.261, 13.088], [0.0, 5.652, 9.061], [0.0, 7.057, 11.075], [2.011, 8.453, 11.092], [2.086, 9.8, 9.061], [0.0, 5.656, 13.088], [0.0, 7.057, 15.101], [2.011, 8.453, 15.083], [1.997, 9.885, 13.088], [3.995, 11.295, 9.061], [3.995, 1.409, 11.073], [5.975, 2.853, 11.091], [5.992, 4.234, 9.061], [3.995, 0.003, 13.088], [3.995, 1.409, 15.102], [5.975, 2.853, 15.084], [5.979, 4.261, 13.088], [3.995, 5.65, 9.061], [3.995, 7.036, 11.087], [5.979, 8.453, 11.092], [5.905, 9.8, 9.061], [3.995, 5.655, 13.088], [3.995, 7.036, 15.088], [5.979, 8.453, 15.083], [5.994, 9.885, 13.088], [7.919, 0.028, 17.108], [7.855, 1.38, 18.964], [2.047, 2.656, 19.105], [2.091, 4.18, 17.031], [7.873, 0.125, 21.17], [7.986, 1.501, 23.299], [2.042, 2.73, 23.177], [1.924, 4.033, 21.241], [7.949, 5.605, 17.095], [7.887, 7.214, 19.098], [2.085, 8.529, 19.054], [1.988, 10.24, 17.15], [7.945, 5.695, 21.152], [7.89, 7.262, 23.142], [1.964, 8.736, 23.126], [2.099, 10.143, 21.04], [4.055, 0.032, 17.079], [4.153, 1.247, 19.096], [5.969, 2.678, 18.998], [5.884, 4.062, 17.132], [4.07, 0.049, 21.137], [4.012, 1.363, 23.129], [5.954, 2.699, 23.231], [6.023, 3.895, 21.1], [4.021, 5.454, 17.227], [4.135, 7.038, 18.951], [5.97, 8.546, 19.054], [6.001, 9.959, 17.104], [3.961, 5.532, 20.99], [4.103, 7.063, 23.233], [6.086, 8.698, 23.121], [5.866, 9.832, 21.078], [7.919, 0.028, 25.118], [7.855, 1.38, 26.973], [2.047, 2.656, 27.115], [2.091, 4.18, 25.04], [7.873, 0.125, 29.18], [7.986, 1.501, 31.309], [2.042, 2.73, 31.186], [1.924, 4.033, 29.251], [7.949, 5.605, 25.105], [7.887, 7.214, 27.108], [2.085, 8.529, 27.064], [1.988, 10.24, 25.16], [7.945, 5.695, 29.162], [7.89, 7.262, 31.152], [1.964, 8.736, 31.136], [2.099, 10.143, 29.049], [4.055, 0.032, 25.089], [4.153, 1.247, 27.106], [5.969, 2.678, 27.008], [5.884, 4.062, 25.142], [4.07, 0.049, 29.147], [4.012, 1.363, 31.139], [5.954, 2.699, 31.241], [6.023, 3.895, 29.11], [4.021, 5.454, 25.237], [4.135, 7.038, 26.961], [5.97, 8.546, 27.063], [6.001, 9.959, 25.114], [3.961, 5.532, 29.0], [4.103, 7.063, 31.243], [6.086, 8.698, 31.131], [5.866, 9.832, 29.088]]}, "superlattice_after_relaxing": {"cell_A": [[7.99, 0.0, 0.0], [0.0, 11.3, 0.0], [0.0, 0.0, 32.128]], "symbols": ["In", "As", "Ga", "As", "Ga", "As", "Ga", "As", "Ga", "As", "Ga", "As", "Ga", "As", "Ga", "As", "Ga", "As", "Ga", "As", "Ga", "As", "Ga", "As", "Ga", "As", "Ga", "As", "Ga", "As", "Ga", "As", "In", "As", "Ga", "As", "Ga", "As", "Ga", "As", "Ga", "As", "Ga", "As", "Ga", "As", "Ga", "As", "Ga", "As", "Ga", "As", "Ga", "As", "Ga", "As", "Ga", "As", "Ga", "As", "Ga", "As", "Ga", "As", "Zn", "S", "Hg", "S", "Hg", "S", "Zn", "S", "Hg", "S", "Hg", "S", "Hg", "S", "Hg", "S", "Zn", "S", "Zn", "S", "Zn", "S", "Zn", "Se", "Zn", "S", "Zn", "S", "Hg", "Te", "Zn", "S", "Zn", "S", "Hg", "S", "Hg", "S", "Zn", "S", "Hg", "S", "Hg", "S", "Hg", "S", "Hg", "S", "Zn", "S", "Zn", "S", "Zn", "S", "Zn", "Se", "Zn", "S", "Zn", "S", "Hg", "Te", "Zn", "S"], "positions_A": [[-0.068, 0.177, 1.137], [-0.012, 1.65, 3.226], [2.008, 2.982, 3.078], [1.977, 4.243, 0.992], [-0.0, 0.106, 5.097], [0.001, 1.61, 7.008], [2.015, 2.976, 7.067], [2.017, 4.394, 5.075], [-0.014, 5.685, 1.041], [-0.005, 7.169, 3.01], [2.009, 8.563, 3.114], [2.064, 10.08, 1.229], [0.005, 5.791, 5.052], [0.006, 7.196, 7.062], [2.017, 8.59, 7.101], [2.004, 9.997, 5.104], [4.049, 11.416, 1.047], [4.016, 1.563, 3.04], [5.986, 3.011, 3.125], [6.007, 4.227, 1.02], [3.999, 0.124, 5.042], [3.998, 1.532, 7.061], [5.979, 2.976, 7.083], [5.978, 4.413, 5.108], [3.996, 5.572, 1.2], [4.002, 7.15, 3.076], [5.982, 8.592, 3.015], [5.92, 9.898, 0.944], [3.994, 5.803, 5.101], [3.995, 7.173, 7.098], [5.98, 8.583, 7.064], [5.99, 9.992, 5.048], [-0.001, 0.143, 9.13], [0.001, 1.639, 11.229], [2.017, 2.997, 11.141], [1.998, 4.362, 9.098], [0.005, 0.162, 13.156], [0.005, 1.49, 15.188], [2.026, 2.869, 15.123], [2.014, 4.371, 13.17], [0.001, 5.78, 9.062], [0.003, 7.177, 11.069], [2.017, 8.569, 11.125], [2.089, 9.942, 9.118], [0.006, 5.776, 13.075], [0.008, 7.286, 14.986], [2.052, 8.608, 15.055], [2.007, 10.042, 13.083], [4.002, 11.433, 9.084], [4.001, 1.561, 11.086], [5.979, 3.001, 11.155], [5.998, 4.361, 9.11], [3.998, 0.159, 13.09], [4.007, 1.446, 15.157], [5.983, 2.858, 15.11], [5.984, 4.383, 13.182], [3.999, 5.771, 9.104], [3.999, 7.148, 11.128], [5.981, 8.574, 11.135], [5.907, 9.93, 9.102], [3.995, 5.796, 13.147], [3.999, 7.15, 15.16], [5.951, 8.588, 15.091], [5.99, 10.043, 13.116], [7.956, -0.11, 17.002], [7.873, 1.234, 18.88], [2.051, 2.556, 19.025], [2.109, 4.205, 17.049], [7.867, 0.037, 21.112], [7.983, 1.375, 23.259], [2.039, 2.608, 23.141], [1.926, 3.889, 21.197], [7.933, 5.699, 16.949], [7.871, 7.083, 19.15], [2.051, 8.385, 19.032], [2.007, 9.959, 16.963], [7.927, 5.528, 21.167], [7.884, 7.114, 23.143], [1.962, 8.581, 23.037], [2.09, 10.031, 20.979], [4.038, -0.076, 17.062], [4.14, 1.108, 19.083], [5.967, 2.542, 18.9], [5.877, 4.076, 17.124], [4.067, -0.075, 21.133], [3.998, 1.23, 23.118], [5.944, 2.554, 23.186], [6.02, 3.725, 21.036], [4.029, 5.574, 17.011], [4.136, 6.948, 18.905], [5.97, 8.415, 19.084], [5.993, 9.814, 17.115], [3.97, 5.373, 20.889], [4.101, 6.908, 23.15], [6.081, 8.55, 23.092], [5.87, 9.727, 21.075], [7.921, -0.117, 25.056], [7.855, 1.226, 26.918], [2.047, 2.498, 27.05], [2.088, 4.052, 25.002], [7.887, -0.044, 29.121], [8.007, 1.514, 31.142], [2.066, 2.76, 31.172], [1.933, 3.916, 29.158], [7.942, 5.47, 25.121], [7.877, 7.07, 27.127], [2.065, 8.395, 27.018], [1.978, 10.075, 25.097], [7.938, 5.55, 29.189], [7.91, 7.045, 31.239], [1.925, 8.722, 31.26], [2.101, 9.961, 29.047], [4.037, -0.12, 25.061], [4.148, 1.084, 27.088], [5.965, 2.519, 26.936], [5.874, 3.925, 25.091], [4.068, -0.119, 29.135], [4.009, 1.309, 31.114], [5.954, 2.712, 31.23], [6.023, 3.759, 29.019], [4.018, 5.331, 25.183], [4.132, 6.919, 26.902], [5.969, 8.415, 27.002], [5.994, 9.822, 25.069], [3.973, 5.376, 28.912], [4.05, 6.961, 31.133], [6.096, 8.524, 31.082], [5.881, 9.674, 29.042]]}, "run_times": ["r²SCAN+rVV10 relaxation of a strained layer in VASP, 2 runs (32 atoms): 3,222 to 3,241 s each on 16 vCPUs (AMD EPYC).", "r²SCAN and HSE06 levels of a strained layer in VASP, 2 runs (32 atoms): 1,835 to 3,275 s each on 16 vCPUs (AMD EPYC).", "r²SCAN levels of a strained layer, without and with spin–orbit coupling, in VASP, 2 runs (32 atoms): 527 to 894 s each on 16 vCPUs (AMD EPYC).", "r²SCAN relaxation of the superlattice in VASP (128 atoms): 3,873 s on 60 vCPUs (Intel Xeon)."]}